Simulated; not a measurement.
{"material": "amorphous Ag₂₅Se₇₅", "nominal_atomic_percent": {"Ag": 25.0, "Se": 75.0}, "how_its_cells_were_made": "The learned potential PET-MAD-S 1.6 cooled 6 melts of about 100 atoms (starting temperature 700 to 800 K) at 5.5 to 6.2 K/ps, under 1 GPa and with its pressure corrected to DFT's, to 45% of their starting temperature, and then to 300 K in a few ps. VASP, in r²SCAN+rVV10 without spin, then relaxed each glass's atoms and volume at 0 K. The melts were cooled under a load, which was chosen to bring six trial glasses near their measured densities. So fast a quench leaves more disorder than a real glass has, and the composition may really crystallise or unmix.", "cell": "Number 1 of 6. One cell's values scatter about the glass's.", "atoms_in_the_cell": {"Ag": 24, "Se": 73}, "structure": {"method": "A learned potential's quench, last relaxed in r²SCAN+rVV10 by our DFT code.", "cubic_cell_side_angstrom": 13.471, "positions_angstrom": {"Ag": [[5.17, 4.02, 2.7], [0.97, 5.46, 13.4], [3.86, 4.49, 6.72], [6.67, 6.58, 11.5], [9.27, 3.85, 3.25], [8.3, 1.37, 2.24], [10.54, 4.53, 10.52], [9.85, 11.47, 2.0], [12.14, 7.1, 12.45], [5.46, 11.13, 1.1], [8.49, 10.13, 10.12], [8.6, 10.38, 12.97], [1.22, 3.66, 7.7], [11.42, 7.13, 3.11], [8.56, 4.81, 12.7], [3.01, 10.25, 10.47], [11.59, 6.29, 7.37], [4.09, 9.19, 7.67], [2.24, 7.54, 9.69], [13.37, 12.37, 9.08], [11.42, 9.19, 8.53], [6.43, 1.72, 13.47], [2.55, 11.82, 0.82], [2.42, 11.61, 4.88]], "Se": [[12.4, 0.88, 6.01], [10.06, 3.71, 7.16], [6.95, 13.4, 4.17], [6.81, 9.14, 8.36], [4.25, 6.64, 8.23], [6.42, 11.09, 11.89], [2.01, 8.28, 2.52], [4.06, 8.93, 0.13], [4.22, 11.59, 6.72], [0.79, 3.44, 3.02], [3.76, 3.06, 12.98], [5.07, 6.8, 0.63], [7.83, 4.12, 10.32], [6.05, 4.61, 5.16], [10.26, 9.43, 3.84], [7.29, 11.29, 3.14], [0.76, 0.34, 2.91], [12.32, 0.51, 1.57], [0.08, 7.26, 1.55], [1.32, 9.68, 6.79], [12.58, 9.06, 6.22], [4.6, 0.68, 3.53], [3.31, 6.48, 3.38], [10.57, 0.2, 3.15], [8.95, 9.14, 5.89], [0.61, 9.67, 9.61], [10.53, 5.83, 0.76], [6.03, 9.86, 4.63], [9.59, 6.6, 9.05], [10.55, 2.23, 8.98], [8.09, 7.01, 5.36], [6.66, 2.61, 6.17], [10.9, 9.69, 0.41], [7.07, 7.48, 1.79], [3.02, 2.9, 3.55], [6.63, 6.83, 8.84], [3.16, 12.42, 8.64], [13.17, 3.81, 5.1], [3.85, 1.2, 8.8], [10.39, 0.45, 12.47], [10.33, 8.2, 10.66], [7.48, 0.23, 10.22], [0.64, 2.24, 11.16], [10.07, 5.77, 4.98], [0.76, 13.29, 11.48], [0.31, 12.35, 6.39], [2.99, 12.6, 11.9], [11.42, 3.71, 1.45], [0.98, 11.41, 2.75], [8.92, 2.27, 5.57], [0.36, 9.25, 12.03], [0.31, 5.79, 8.8], [7.34, 3.74, 1.42], [3.0, 2.05, 6.75], [12.75, 1.61, 8.25], [5.12, 9.14, 11.4], [11.81, 11.0, 5.02], [10.48, 2.75, 12.8], [12.62, 11.04, 13.04], [4.59, 0.2, 1.25], [13.45, 6.18, 5.15], [8.37, 13.13, 13.45], [6.4, 2.24, 10.8], [8.34, 7.76, 13.31], [2.99, 6.43, 11.99], [1.32, 2.82, 13.34], [7.28, 13.08, 7.95], [4.04, 10.22, 3.49], [13.06, 5.02, 10.94], [3.78, 4.4, 11.08], [10.53, 11.69, 9.14], [9.55, 12.77, 7.3], [2.34, 6.45, 5.56]]}}, "density": {"method": "The volume that VASP's r²SCAN+rVV10 gave after the learned potential's quench.", "known_error": "It was about 4% under the measured density in 32 chalcogenide glasses and films.", "g_per_cm3": 5.68}, "thermal_conductivity": {"method": "Calculated by the harmonic theory of Allen and Feldman, in r²SCAN+rVV10 without spin, by our plane-wave PAW DFT code. That relaxed the cell's atoms again at its volume, to 0.003 eV/Å, and found its force constants by perturbation theory, at 420 eV and Γ. They were interpolated to 4×4×4 wavevectors. The long-ranged forces of the Born charges are left out in this cell, where the filled and empty levels at that k-point, which may be a defect's, lie within 0.5 eV, and the levels there are smeared by 0.05 eV. A mode's diffusivity sums its couplings to the others by the heat flux, and we gave that sum's delta function a Gaussian's standard deviation of 0.33 meV, which is four spacings of the lower half of the modes. The modes have Bose–Einstein statistics, and the structure is frozen at every temperature. Anharmonicity, the long free paths of sound waves, any electrons' heat and a film's interfaces are left out.", "known_error": "It usually reads low, and it failed its check on changes. For about 35 chalcogenide glasses and films at room temperature, it gave a median of about 0.75 of the measured value, and 0.6 to 1.15 for eight in ten. Most bulk selenides read about 0.7, as did Ge₂Sb₂Te₅, the best-measured film, while one laboratory's films and two Te-rich glasses mostly read high. It followed the changes among bulk Ge–Ga–Se glasses, but among like tellurides it did worse than assuming none. Other temperatures are unchecked, and many such glasses soften or crystallise below 600 K.", "at_300_k_w_per_m_k": 0.197, "along_x_y_and_z_at_300_k_w_per_m_k": [0.193, 0.221, 0.178], "by_temperature_w_per_m_k": {"100 K": 0.182, "150 K": 0.191, "200 K": 0.195, "250 K": 0.196, "300 K": 0.197, "400 K": 0.198, "500 K": 0.199, "600 K": 0.199}}, "run_times": ["r²SCAN+rVV10 relaxation, perturbation theory and Allen–Feldman sums in our DFT code (97 atoms): 3,181 s on 16 vCPUs (AMD EPYC)."]}